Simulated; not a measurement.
{"formula": "LaNiSb", "space_group": "F-43m", "property": "orbital make-up of the electronic states", "method": {"name": "r²SCAN, with Löwdin's projections of the states", "program": "our DFT code", "known_error": "In our tests on 61 crystals, our DFT code and VASP agreed within 0.05 eV on a centre and 1 point on a share nine times in ten, but another choice of orbitals often changes a share by 10 to 60% of itself, and typically moves a centre by 0.1 eV, or by 0.3 for an early metal's d and 0.7 for a metal's p."}, "notes": ["Our DFT code projects the states on free atoms' orbitals, made orthogonal by Löwdin's method, and our own script averages over energy, so counts and shares are approximate.", "A shell's centre is the mean energy of the middle 80% of its filled states, over all its element's atoms, and its marks are the means around their 10% and 90% points. Its count includes its share of the bonds, so a formally empty shell has one too.", "Energies are from the valence-band top, and states are counted down to −12 eV, or −17 for La 5d, Sb 5s and Sb 5p. A shell may have gaps between its marks, so its centre is a mean and needn't be a level. Weight in a distant band can pull a mark far out, and the centre too.", "The shares of the highest filled and the lowest empty state are means over any states that are degenerate with them. Those within 0.3 eV can differ, since a flatter band nearby can outweigh that state.", "The rest of the states lies in shells that aren't named, such as most elements' outer s, or in no orbital, as between the atoms. Most metals' empty p shells aren't projected on, so their neighbours' counts and shares take in part of that weight.", "The d shell of La is wide enough to take in part of the neighbours' states, so its weight in the filled states can be too high.", "The f shell of La is empty in the free atom, so its count is mixed in from other states, and its weight in the filled states depends much on the projection.", "r²SCAN puts the empty f levels of La too low, so their share of the lowest empty states can be too high.", "These states are calculated without spin–orbit coupling, which would split Sb 5p."], "caution": "The crystal's structure or ground state is in some doubt; see the notes after the results.", "structure": {"cell": {"a": 6.603}, "sites": [["La", "4a", 0, 0, 0], ["Ni", "4c", 0.25, 0.25, 0.25], ["Sb", "4b", 0.5, 0.5, 0.5]], "relaxed_in": "r²SCAN", "starting_structure": "a calculated one from the Open Quantum Materials Database"}, "values": {"filled_shells": {"La 5d": {"electrons_per_atom": 2.4, "centre_eV": -2.14, "lower_mark_eV": null, "upper_mark_eV": -0.5}, "La 4f": {"electrons_per_atom": 0.2, "centre_eV": -1.47, "lower_mark_eV": -3.5, "upper_mark_eV": -0.5}, "Ni 3d": {"electrons_per_atom": 8.9, "centre_eV": -1.25, "lower_mark_eV": -2.4, "upper_mark_eV": -0.6}, "Sb 5s": {"electrons_per_atom": 1.5, "centre_eV": -9.11, "lower_mark_eV": -9.7, "upper_mark_eV": -7.8}, "Sb 5p": {"electrons_per_atom": 3.7, "centre_eV": -2.51, "lower_mark_eV": -4.5, "upper_mark_eV": -0.6}}, "shares_within_0.3_eV_of_the_valence_band_top_percent": {"La 5d": 46, "Ni 3d": 25, "Sb 5p": 20, "La 4f": 4, "the rest": 4}, "shares_within_0.3_eV_of_the_conduction_band_bottom_percent": {"Ni 3d": 38, "La 5d": 38, "Sb 5p": 16, "La 4f": 3, "the rest": 6}, "shares_of_the_highest_filled_state_percent": {"La 5d": 56, "Sb 5p": 21, "Ni 3d": 12, "La 4f": 6, "the rest": 5}, "shares_of_the_lowest_empty_state_percent": {"Ni 3d": 46, "La 5d": 34, "Sb 5p": 13, "La 4f": 1, "the rest": 5}}, "ground_state": {"method": "r²SCAN", "program": "our DFT code", "energy_above_hull_meV_per_atom": 88, "magnetic_order": "none"}, "notes_on_the_results": {"notes": ["Part of La 5d lies far down, among the s bands, which pull its lower mark down to −6.6 eV, so that isn't given as a value.", "The remaining notes are on the crystal's structure and ground state.", "Another structure of this formula, one from the Materials Project in space group P6_3/mmc, lies 33 meV per atom below the crystal.", "Without spin–orbit coupling, a narrow gap in r²SCAN of a compound of Sb, Te, Hg or Tl can be too wide as well as too narrow."]}, "run_times": {"this_property": ["Our DFT code, r²SCAN single point with density of states (3 atoms, 8×8×8 k-mesh, 15×15×15 k-mesh for the density of states): 14 s on 4 vCPUs (AMD EPYC)."]}}